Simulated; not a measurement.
{"formula": "Eu(HF)(BF4)2F", "space_group": "P2_1/m", "property": "effective masses", "method": {"name": "r²SCAN without spin–orbit coupling or phonons, as the bare bands' conductivity masses, averaged over each edge's carriers at 300 K", "program": "The DFT code and BoltzTraP2 26.3.1"}, "notes": ["A carrier's mass is the harmonic mean over directions.", "The distance to the next band is the least at one k-point, among the states within 0.1 eV of the edge.", "A density-of-states mass is that of one band with both spins which would hold as many carriers.", "Spin–orbit coupling on its heavy atoms can change the masses markedly.", "The moments are held in their order, which a real crystal may have lost at 300 K. Another order, even of nearly the same energy, can halve or double a heavy mass.", "Values are capped at 50 mₑ. A heavier mass is only rough, and the interpolation's noise can make it far too light.", "Coordinates of k are in the reciprocal axes of the conventional cell.", "The remaining notes are on the crystal's structure and ground state.", "r²SCAN puts Eu's filled 4f levels too high, which narrows the gap of a compound of divalent Eu or closes it, and its volume can be 5% too small. It also binds trivalent Eu too weakly, by about 0.6 eV for each Eu atom beyond its usual error, in our test against measurement.", "Beside the open 4f shell of trivalent Ce, Eu or Yb, the gap in r²SCAN usually opens at the 4f levels, and was 4 to 8 times too narrow in our tests on five oxides.", "r²SCAN can choose the wrong magnetic order, or give one to a crystal that really has none."], "caution": "Some of these results are doubtful; see the notes after them.", "values": {"electron_mass_mₑ": 34, "electron_masses_by_direction_mₑ": {"along b": 12, "at 2° from [101]": "over 50", "at 11° from [10−1]": "over 50"}, "electron_density_of_states_mass_mₑ": 13, "effective_density_of_conduction_states_at_300_K_per_cm3": 1.1e+21, "conduction_bottom_at": "Γ", "distance_to_the_next_conduction_band_of_its_spin_eV": 0.0, "distance_to_the_conduction_bottom_of_the_other_spin_eV": 3.77, "hole_mass_mₑ": 23, "hole_masses_by_direction_mₑ": {"along b": 9.1, "along a": "over 50", "normal to the ab plane": "over 50"}, "hole_density_of_states_mass_mₑ": 9.0, "effective_density_of_valence_states_at_300_K_per_cm3": 6.8e+20, "valence_top_at": "Γ", "distance_to_the_next_valence_band_of_its_spin_eV": 0.03, "distance_to_the_valence_top_of_the_other_spin_eV": 0.78}, "structure": {"cell": {"a": 7.063, "b": 5.773, "c": 8.676, "beta": 113.14}, "sites": [["Eu", "2e", 0.2317, 0.25, 0.155], ["B", "2e", 0.4208, 0.25, 0.8098], ["B", "2e", 0.7403, 0.25, 0.5498], ["H", "2e", 0.9397, 0.25, 0.3544], ["F", "2a", 0, 0, 0], ["F", "2e", 0.2756, 0.25, 0.8842], ["F", "2e", 0.3301, 0.25, 0.6401], ["F", "2e", 0.5692, 0.25, 0.3975], ["F", "2e", 0.9198, 0.25, 0.5199], ["F", "2e", 0.9421, 0.25, 0.2444], ["F", "4f", 0.2631, 0.5527, 0.3567], ["F", "4f", 0.4507, 0.5521, 0.1315]], "relaxed_in": "r²SCAN", "starting_structure": "a guess, made by putting other elements into another crystal's structure, and relaxing or resizing it with learned potentials"}, "ground_state": {"method": "r²SCAN", "program": "dft", "energy_above_hull_meV_per_atom": 0, "magnetic_order": "ferromagnetic", "kind_of_order_is_decided_in_this_method": false}, "notes_on_the_results": {"notes": ["Electrons, whose edge lies at Γ: 11.7 mₑ along b, 350 at 2° from [101] and over 3600 at 11° from [10−1], with a harmonic mean of 33.9. Their density-of-states mass, that of one band with both spins which would hold as many carriers as all their valleys do, is 12.6 mₑ. At the edge's own wavevector, the next band of its spin lies 0.20 eV higher. Among the states within 0.1 eV of the edge, that vertical distance falls to zero. The other spin's edge lies about 3.77 eV higher.", "Holes, whose edge lies at Γ: 9.05 mₑ along b, 57 along a and 930 normal to the ab plane, with a harmonic mean of 23.2. Their density-of-states mass, that of one band with both spins which would hold as many carriers as all their valleys do, is 8.99 mₑ. At the edge's own wavevector, the next band of its spin lies 0.10 eV lower. Among the states within 0.1 eV of the edge, that vertical distance falls to about 0.03 eV. The other spin's edge lies about 0.78 eV lower.", "HSE06 puts the conduction bottom at zone-boundary point k = (0, 0, 0.5), so the electrons' masses may differ from these.", "HSE06 puts the valence top at zone-boundary point k = (0, 0, 0.5), so the holes' masses may differ from these.", "The gap of these bands, 0.74 eV, is well under HSE06's, 4.61, so their edges may be other states than the real ones, or have other shapes.", "The remaining notes are on the crystal's structure and ground state.", "Its Eu has a moment of about 6 μB, which marks it as trivalent, or nearly so. The real trivalent ion has no moment in its ground state, since its orbital moment, which is left out here, cancels its spin. r²SCAN also puts its one empty majority-spin 4f level at or just above the Fermi level, which closes any real gap or makes it far too narrow.", "The magnetic order is undecided, since the lowest states are too close to rank with confidence."], "on_the_method": {"known_error": "We have no test on magnets or on bands as narrow as its electrons' and holes', whose masses depend strongly on the functional, and whose real carriers often hop as small polarons."}}, "run_times": {"this_property": ["r²SCAN single point with band energies, 4 runs (28 atoms, 192 k-points, spin-polarised): from 52 s (bands at 53 k-points) to 2.2 min (bands at 320 k-points) on 16 vCPUs (Intel Xeon), summing to 6.1 min.", "BoltzTraP2, band interpolation and Boltzmann transport (28 atoms, 8 bands, 124 irreducible k-points): 5 s on 4 vCPUs (Intel Xeon).", "Together these used 98 vCPU-minutes."]}}